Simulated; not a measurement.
{"formula": "Sr2CaZnN", "space_group": "P4/mmm", "property": "orbital make-up of the electronic states", "method": {"name": "r²SCAN+rVV10, with Löwdin's projections of the states", "program": "our DFT code", "known_error": "In our tests on 61 crystals, our DFT code and VASP agreed within 0.05 eV on a centre and 1 point on a share nine times in ten, but another choice of orbitals often changes a share by 10 to 60% of itself, and typically moves a centre by 0.1 eV, or by 0.3 for an early metal's d and 0.7 for a metal's p."}, "notes": ["Our DFT code projects the states on free atoms' orbitals, made orthogonal by Löwdin's method, and our own script averages over energy, so counts and shares are approximate.", "A shell's centre is the mean energy of the middle 80% of its filled states, over all its element's atoms, and its marks are the means around their 10% and 90% points. Its count includes its share of the bonds, so a formally empty shell has one too.", "What a shell has below the lowest energy that is counted, as in the 2s bands of N, O and F, is left out, so its count can be short.", "In our tests against measurement (in arXiv:1505.05245 and arXiv:2007.11150), r²SCAN put the d states of Zn and Cd 1.6 to 3.2 eV too high.", "Energies are from the Fermi level, and states are counted down to −12 eV, or −17 for Zn 3d. A shell may have gaps between its marks, so its centre is a mean and needn't be a level. Weight in a distant band can pull a mark far out, and the centre too.", "Densities of states are of both spins, and are converged to about 5%, except beside narrow peaks and in dips. Those at the Fermi level are averaged over about 0.1 eV, so beside a steep edge they take in its tail.", "The rest of the states lies in shells that aren't named, such as most elements' outer s, or in no orbital, as between the atoms. Most metals' empty p shells aren't projected on, so their neighbours' counts and shares take in part of that weight.", "The empty d shells of Sr and Ca are projected on for the shares, and not for the counts.", "The d shells of Sr and Ca are wide enough to take in part of the neighbours' states, so their weight at the Fermi level can be too high."], "caution": "The crystal's structure or ground state is in some doubt; see the notes after the results.", "values": {"filled_shells": {"Zn 3d": {"electrons_per_atom": 10.0, "centre_eV": -7.15, "lower_mark_eV": -7.2, "upper_mark_eV": -7.1}, "N 2p": {"electrons_per_atom": 4.9, "centre_eV": -1.76, "lower_mark_eV": -2.6, "upper_mark_eV": -1.0}}, "states_at_the_fermi_level_per_eV_per_atom": 0.36, "mean_states_per_eV_per_atom_in_ranges_from_the_fermi_level": {"−1.5 to 0 eV": 0.61, "−0.3 to 0 eV": 0.25, "0 to 0.3 eV": 0.4, "0 to 1.5 eV": 0.42}, "shares_at_the_fermi_level_percent": {"Sr 4d": 47, "Ca 3d": 9, "N 2p": 5, "the rest": 39}, "states_at_the_fermi_level_per_eV_per_atom_of_its_element": {"Sr 4d": 0.42, "Ca 3d": 0.16, "Zn 3d": 0.003, "N 2p": 0.087}}, "structure": {"cell": {"a": 5.242, "c": 4.817}, "sites": [["Sr", "2e", 0, 0.5, 0.5], ["Ca", "1a", 0, 0, 0], ["Zn", "1c", 0.5, 0.5, 0], ["N", "1b", 0, 0, 0.5]], "relaxed_in": "r²SCAN+rVV10", "starting_structure": "a calculated one from the Alexandria database"}, "ground_state": {"method": "r²SCAN+rVV10", "program": "our DFT code", "energy_above_hull_meV_per_atom": 79, "magnetic_order": "antiferromagnetic"}, "notes_on_the_results": {"notes": ["Within 1.5 eV of the Fermi level the density of states, per eV and atom and averaged over about 0.1 eV, is highest (1.15) at +0.55 eV. It stays above half of that from +0.33 to +0.72 eV. Within 1.5 eV of the Fermi level it is lowest (0.098) at +1.30 eV.", "The remaining notes are on the crystal's structure and ground state.", "Only some starts reach its moments, and DFT often gives such a metal moments that the real one lacks, so this one's may not be real."]}, "run_times": {"this_property": ["Our DFT code, r²SCAN+rVV10 single point with density of states, 2 runs (10 atoms, 200 k-points, 1,134-point k-mesh for the density of states, spin-polarised): 35 to 36 s each on 16 vCPUs (Intel Xeon).", "Of these, the runs added for the analysis of the shells (methods run: r²SCAN+rVV10) used 9.6 vCPU-minutes.", "Of these, the runs added for the analysis of the Fermi level (methods run: r²SCAN+rVV10) used 9.3 vCPU-minutes.", "A calculation may also rest on runs that weren't added for it."]}}